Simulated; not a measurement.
{"formula": "CaGdNi2P2", "space_group": "P6_3/mmc", "property": "electric field gradients and quadrupole couplings", "method": {"name": "r²SCAN", "program": "our DFT code", "known_error": "In our tests on 74 crystals, none a known magnet or with a U, 83 quadrupole couplings lay typically 10% from the measured ones, but small ones can be far off, and in four salts with nearly degenerate d orbitals Fe's Mössbauer splittings were mostly 1.6 to 3 times too large."}, "notes": ["The gradients are for atoms at rest. Vzz is the tensor's principal value of largest size. A coupling is the size of eQVzz/h, for the isotope's tabulated quadrupole moment Q (Stone, IAEA, INDC(NDS)-0833, 2021).", "Spin–orbit coupling is left out, which can move the gradients at and beside Gd. In our tests it moved some heavy elements' by next to nothing, and Bi's in Bi₂Se₃ by over half.", "The gradient at Ni is less sure than the known error says. In our repeats of gradients over 0.3 × 10²¹ V/m² that passed our other checks, our DFT code's and VASP's sizes differed by over a quarter at 17 of 48 sites of Ni and 12 of 44 of Ir, against 4% of all others.", "The gradient at Gd is less sure than the known error says: in our tests on three metals, Gd's was 0.4 to 1.6 times the measured one.", "The gradients are those of the magnetic state, whose order, uneven filling of the orbitals or slight distortion can give a site a gradient or an asymmetry that the structure's symmetry forbids. Where it makes a site's atoms differ, the largest is given. An NQR line leaves out the hyperfine field of that order, which would split it.", "The remaining notes are on the crystal's structure and ground state.", "r²SCAN can choose the wrong magnetic order in a metal."], "caution": "Some of these results are doubtful; see the notes after them.", "values": {"sites": {"Ca": {"Vzz_1e21_V_per_m2": -1.2, "asymmetry": 0.0, "Vzz_axis": "along c", "isotope": "43Ca", "quadrupole_coupling_size_MHz": 1.19, "highest_NQR_line_MHz": 0.254}, "Gd": {"Vzz_1e21_V_per_m2": -5.43, "asymmetry": 0.0, "isotope": "155Gd", "quadrupole_coupling_size_MHz": 167, "highest_NQR_line_MHz": 83.4}, "Ni": {"Vzz_1e21_V_per_m2": 4.77, "asymmetry": 0.0, "isotope": "61Ni", "quadrupole_coupling_size_MHz": 18.7, "highest_NQR_line_MHz": 9.34}, "P": {"Vzz_1e21_V_per_m2": -0.5, "asymmetry": 0.0}}}, "structure": {"cell": {"a": 3.869, "c": 16.201}, "sites": [["Ca", "2a", 0, 0, 0], ["Gd", "2b", 0, 0, 0.25], ["Ni", "4f", "1/3", "2/3", 0.1299], ["P", "4f", "1/3", "2/3", 0.6264]], "relaxed_in": "r²SCAN", "starting_structure": "a calculated one, made by putting other elements into a structure from the Materials Project or the Crystallography Open Database and relaxing it with the learned potential PET-OMat"}, "ground_state": {"method": "r²SCAN", "program": "our DFT code", "energy_above_hull_meV_per_atom": 0, "magnetic_order": "ferromagnetic", "kind_of_order_is_decided_in_this_method": false}, "notes_on_the_results": {"notes": ["At Gd, Ni and P, a coarser mesh of k-points may change the gradient by up to a quarter, or by 0.04 × 10²¹ V/m² where it is small.", "The remaining notes are on the crystal's structure and ground state.", "The magnetic order is undecided, since the lowest states are too close to rank with confidence."]}, "run_times": {"this_property": ["Our DFT code, r²SCAN single point with electric field gradients, 2 runs (12 atoms, spin-polarised): 18 s (507 k-points) and 24 s (1,156 k-points) on 16 vCPUs (AMD EPYC)."]}}